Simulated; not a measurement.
{"formula": "MgZn3Te4", "space_group": "I-42m", "property": "Bader charges", "method": {"name": "r²SCAN+rVV10, with Bader's analysis of the density", "program": "our DFT code", "known_error": "In our tests on over 100 crystals, our DFT code's and VASP's mean charges of an element differed by 0.01 e in the median, and by about 0.3 e at most, in perchlorates, where our DFT code's match a calculation with all the electrons."}, "notes": ["A Bader charge is not an oxidation state: in a salt it's usually smaller, and in an alloy it also counts how the atoms share the space.", "Our own script averages the atoms' charges, and gives any maximum of the density on a bond between two like atoms of a non-metal or metalloid to those atoms.", "The values leave out spin–orbit coupling.", "The remaining notes are on the crystal's structure and ground state.", "The gap in r²SCAN+rVV10 is typically 20 to 30% too narrow, by our tests.", "With spin–orbit coupling a gap in r²SCAN+rVV10 is usually too narrow, so it needn't be nearer the real one than the gap without."], "structure": {"cell": {"a": 6.179, "c": 12.32}, "sites": [["Mg", "2a", 0, 0, 0], ["Zn", "2b", 0, 0, 0.5], ["Zn", "4d", 0, 0.5, 0.25], ["Te", "8i", 0.2409, 0.2409, 0.3713]], "relaxed_in": "r²SCAN+rVV10", "starting_structure": "a calculated one from the Alexandria database"}, "values": {"mean_charges_e": {"Mg": 1.6, "Zn": 0.61, "Te": -0.85}, "mean_basin_volumes_Å3": {"Mg": 7.5, "Zn": 17.0, "Te": 44.2}}, "ground_state": {"method": "r²SCAN+rVV10", "program": "our DFT code", "energy_above_hull_meV_per_atom": 14, "magnetic_order": "none"}, "run_times": {"this_property": ["Our DFT code, r²SCAN+rVV10 single point with Bader charges (8 atoms, 200 k-points): 27 s on 4 vCPUs (AMD EPYC)."]}}